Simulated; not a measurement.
{"formula": "Sc4Ir2Zn", "space_group": "R-3m", "property": "relaxed structure and formation energy", "method": {"name": "r²SCAN", "program": "dft", "known_error": "On alloys and other crystals with few anions or none in our tests, it missed measured formation enthalpies by 0.05 eV per atom and volumes by 1.5% on average. Its competing phases and elements may have used any of our builds. Put on one zero, their energies agreed within 0.13 meV per atom in nine of ten, but about one magnetic run in fifty ended in another state."}, "notes": ["A learned potential took the relaxation's first steps, and DFT finished it. No distortion of lower symmetry was looked for, except any that an order of spins or orbitals brings, so the crystal may be unstable against one.", "The values with spin–orbit coupling rest on a further run, with no atom moved. All the others leave it out.", "The hull is built from a list of measured and predicted phases of these elements, in the same method. Most of those were relaxed by a learned potential and then loosely by DFT, which in a few left the potential's cell as it was.", "In our tests the cohesive energies of 22 transition metals missed by 0.4 eV per atom on average, and a compound carries its elements' errors in proportion.", "The states at the Fermi level are averaged over about 0.1 eV.", "A label such as Sc1 counts that element's sites, in the structure's order.", "The formation energy is relative to hcp Sc (ferromagnetic in r²SCAN, unlike the real metal; the moments lower that metal by about 40 meV per Sc atom), fcc Ir and hcp Zn.", "Our list of phases has no other structure of this formula, so none was compared."], "structure": {"cell": {"a": 4.582, "c": 21.922}, "sites": [["Sc", "6c", 0, 0, 0.1296], ["Sc", "6c", 0, 0, 0.381], ["Ir", "6c", 0, 0, 0.2532], ["Zn", "3a", 0, 0, 0]], "relaxed_in": "r²SCAN", "before_relaxation": {"source": "a calculated one from the Alexandria database", "space_group": "R-3m", "cell": {"a": 4.602, "c": 22.07}, "sites": [["Sc", "6c", 0, 0, 0.1296], ["Sc", "6c", 0, 0, 0.3812], ["Ir", "6c", 0, 0, 0.2532], ["Zn", "3a", 0, 0, 0]]}}, "values": {"formation_energy_eV_per_atom": -0.805, "energy_above_hull_meV_per_atom": 15, "cohesive_energy_eV_per_atom": 5.35, "band_gap_eV": 0.0, "states_at_fermi_level_per_eV_per_atom": 0.67, "unenhanced_sommerfeld_coefficient_mJ_per_K2_per_mol_of_atoms": 1.58, "density_g_per_cm3": 7.87, "volume_Å3_per_atom": 18.98, "magnetic_order": "none", "formation_energy_with_spin_orbit_eV_per_atom": -0.801, "band_gap_with_spin_orbit_eV": 0.0, "states_at_fermi_level_with_spin_orbit_per_eV_per_atom": 0.64, "dimensions_of_bonding": 3, "is_polar": false, "nearest_neighbours_Å": {"Sc–Ir": 2.71, "Sc–Zn": 2.84}, "neighbours": {"Sc1": "4 Ir (1 at 2.71 and 3 at 2.86 Å), 1 Zn at 2.84 Å and 6 Sc (3 at 3.10 and 3 at 3.20 Å)", "Sc2": "4 Ir (3 at 2.74 and 1 at 2.80 Å), 3 Zn at 2.84 Å and 6 Sc (3 at 3.20 and 3 at 3.37 Å)", "Ir": "8 Sc at 2.71 to 2.86 Å and 3 Zn at 3.18 Å", "Zn": "8 Sc at 2.84 Å and 6 Ir at 3.18 Å"}, "lowest_mixture_of_other_formulas": [{"formula": "Sc4Ir3Zn", "space_group": "R-3m", "share_of_atoms": 0.501, "formation_energy_eV_per_atom": -0.968, "structure_is_by_analogy": true}, {"formula": "Sc11Ir4", "space_group": "Fm-3m", "share_of_atoms": 0.306, "formation_energy_eV_per_atom": -0.746, "structure_is_from": "the Materials Project"}, {"formula": "Sc6IrZn5", "space_group": "Cmmm", "share_of_atoms": 0.192, "formation_energy_eV_per_atom": -0.55, "structure_is_from": "Alexandria"}], "energy_above_that_mixture_meV_per_atom": 15}, "notes_on_the_results": {"notes": ["No lower state came from starting with parallel or opposed spins."]}, "run_times": {"relaxation_and_ground_state": ["The learned potential PET-MAD, first guess at the structure, which DFT may not use (7 atoms): 13 s on 4 vCPUs (AMD EPYC).", "r²SCAN single point, 11 runs: from 7 s (7 atoms, 64 k-points, spin-polarised) to 27 s (14 atoms, 128 k-points, spin-polarised, light settings) on 4 vCPUs (AMD EPYC), summing to 2.6 min.", "r²SCAN relaxation (7 atoms, 256 k-points, 5 steps): 14 s on 4 vCPUs (AMD EPYC).", "r²SCAN single point with band energies (7 atoms, 392 k-points, bands at 168 k-points): 18 s on 4 vCPUs (AMD EPYC).", "r²SCAN single point with density of states (7 atoms, 196 k-points, 1,568-point k-mesh for the density of states): 10 s on 4 vCPUs (AMD EPYC).", "r²SCAN+SOC single point with density of states (7 atoms, 196 k-points, 1,568-point k-mesh for the density of states): 17 s on 16 vCPUs (AMD EPYC).", "Together these used 19 vCPU-minutes."]}}